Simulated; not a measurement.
{"formula": "TlInUCl6", "space_group": "P-31c", "property": "magnetic ground state among collinear orders", "method": {"name": "r²SCAN+U (U = 1 eV on uranium)", "program": "dft", "known_error": "On oxides and halides of Ce and uranium we have tested it on only two measured magnets, which are too few to give its error."}, "notes": ["The moments are spins alone, and a site's is that within a sphere whose radius is about 0.4 of its atom's shortest bond.", "The values with spin–orbit coupling rest on a further run, with no atom moved and the spins started along c. All the others leave it out. A small change in an actinide's spin doesn't show that the coupling matters little.", "The moments on uranium are the spins alone, without the orbital moment, which opposes the spin and is usually as large or larger. The real moments on uranium, and their order, may be quite different, or they may vanish.", "In our tests on UO₂, CeO₂ and CeF₃, the gap in r²SCAN+U was about 1 to 3 eV too narrow (against the measured gaps in Chen and Kaltsoyannis, J. Phys. Chem. C 126, 11426, 2022; Lukens et al., Chemical Science, 2023; and Itoh et al., Journal of Luminescence, 2009).", "With spin–orbit coupling a gap in r²SCAN+U is usually too narrow, so it needn't be nearer the real one than the gap without."], "caution": "Some of these results are doubtful; see the notes after them.", "values": {"magnetic_order": "ferromagnetic", "kind_of_order_is_decided_in_this_method": false, "net_moment_μB_per_formula_unit": 2.0, "magnetisation_T": 0.073, "site_moments_μB": {"U": 1.89}, "with_spin_orbit": {"sizes_of_spin_moments_μB": {"U": 1.78}, "net_spin_moment_μB_per_formula_unit": 1.9}, "without_it_on_the_same_k_points": {"sizes_of_spin_moments_μB": {"U": 1.89}, "net_spin_moment_μB_per_formula_unit": 2.0}}, "structure": {"cell": {"a": 7.752, "c": 12.257}, "sites": [["Tl", "2b", 0, 0, 0], ["In", "2c", "1/3", "2/3", 0.25], ["U", "2d", "2/3", "1/3", 0.25], ["Cl", "12i", 0.0511, 0.3886, 0.6274]], "relaxed_in": "r²SCAN+U (U = 1 eV on uranium)", "starting_structure": "a calculated one from the Alexandria database"}, "ground_state": {"method": "r²SCAN+U", "program": "dft", "energy_above_hull_meV_per_atom": 76}, "notes_on_the_results": {"notes": ["The magnetic order is undecided, since the lowest states are too close to rank with confidence. One of them has opposed spins and no net moment, and the values are for another. The spins lie 7.6 Å or more apart and hardly couple, so they would be paramagnetic at all but the lowest temperatures.", "This is the lowest state found from six collinear starts. The gap depends on the order: in r²SCAN+U and on the same k-points, another state, with opposed spins and no net moment, has a gap that is 0.13 eV wider.", "The electrons with a U may settle in several states, and this is the lowest that a search found in this cell."]}}